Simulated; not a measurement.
{"formula": "BaCr2S3", "space_group": "Cmcm", "property": "orbital make-up of the electronic states", "method": {"name": "r²SCAN, with Löwdin's projections of the states", "program": "our DFT code", "known_error": "In our tests on 61 crystals, our DFT code and VASP agreed within 0.05 eV on a centre and 1 point on a share nine times in ten, but another choice of orbitals often changes a share by 10 to 60% of itself, and typically moves a centre by 0.1 eV, or by 0.3 for an early metal's d and 0.7 for a metal's p."}, "notes": ["Our DFT code projects the states on free atoms' orbitals, made orthogonal by Löwdin's method, and our own script averages over energy, so counts and shares are approximate.", "A shell's centre is the mean energy of the middle 80% of its filled states, over all its element's atoms, and its marks are the means around their 10% and 90% points. Its count includes its share of the bonds, so a formally empty shell has one too.", "Energies are from the Fermi level, and states are counted down to −17 eV. A shell may have gaps between its marks, so its centre is a mean and needn't be a level. Weight in a distant band can pull a mark far out, and the centre too.", "Densities of states are of both spins, and are converged to about 5%, except beside narrow peaks and in dips. Those at the Fermi level are averaged over about 0.1 eV, so beside a steep edge they take in its tail.", "The rest of the states lies in shells that aren't named, such as most elements' outer s, or in no orbital, as between the atoms. Most metals' empty p shells aren't projected on, so their neighbours' counts and shares take in part of that weight.", "The empty d shell of Ba is projected on for the shares, and not for the counts.", "The d shell of Ba is wide enough to take in part of the neighbours' states, so its weight at the Fermi level can be too high.", "These states are calculated without spin–orbit coupling, which would split Ba 5p.", "The remaining notes are on the crystal's structure and ground state.", "Without a U, r²SCAN can turn an insulating sulfide or selenide with moments into a metal, as r²SCAN did GaV₄S₈ in our tests, though most such metals had no gap in HSE06 either.", "r²SCAN can give a metal moments that are too large, or that the real one lacks, and can choose the wrong order.", "r²SCAN's large moments on Cr made several metals' volumes over 5% too large in our tests.", "r²SCAN puts the magnetic metals Cr, Fe and Co too low in energy beside many of their compounds, so this crystal's energy above the hull may be too high."], "caution": "The crystal's structure or ground state is in some doubt; see the notes after the results.", "values": {"filled_shells": {"Ba 5p": {"electrons_per_atom": 6.0, "centre_eV": -13.69, "lower_mark_eV": -14.3, "upper_mark_eV": -12.8}, "Cr 3d": {"electrons_per_atom": 5.0, "centre_eV": -2.33, "lower_mark_eV": -5.4, "upper_mark_eV": -0.5}, "S 3p": {"electrons_per_atom": 4.9, "centre_eV": -3.76, "lower_mark_eV": -5.4, "upper_mark_eV": -1.5}}, "states_at_the_fermi_level_per_eV_per_atom": 0.21, "mean_states_per_eV_per_atom_in_ranges_from_the_fermi_level": {"−1.5 to 0 eV": 0.66, "−0.3 to 0 eV": 0.35, "0 to 0.3 eV": 0.44, "0 to 1.5 eV": 0.25}, "shares_at_the_fermi_level_percent": {"Cr 3d": 67, "S 3p": 26, "Ba 5d": 2, "the rest": 5}, "states_at_the_fermi_level_per_eV_per_atom_of_its_element": {"Ba 5d": 0.03, "Cr 3d": 0.43, "S 3p": 0.11}}, "structure": {"cell": {"a": 8.735, "b": 11.811, "c": 5.278}, "sites": [["Ba", "4c", 0, 0.1955, 0.25], ["Cr", "8e", 0.3539, 0, 0], ["S", "4c", 0, 0.6257, 0.25], ["S", "8g", 0.2127, 0.8796, 0.25]], "relaxed_in": "r²SCAN", "starting_structure": "a calculated one from the Alexandria database"}, "ground_state": {"method": "r²SCAN", "program": "our DFT code", "energy_above_hull_meV_per_atom": 153, "magnetic_order": "antiferromagnetic"}, "notes_on_the_results": {"notes": ["Within 1.5 eV of the Fermi level the density of states, per eV and atom and averaged over about 0.1 eV, is highest (1.15) at −1.30 eV. It stays above half of that from −1.73 to −1.12 eV, which reaches beyond those 1.5 eV. Unaveraged, it is under 0.002, as in a gap or a very light band, from about +0.72 to +1.22 eV.", "The remaining notes are on the crystal's structure and ground state.", "In its magnetic order, a distortion shifts atoms by up to 0.01 Å, which is averaged out in the structure that is given."]}, "run_times": {"this_property": ["Our DFT code, r²SCAN single point with density of states, 2 runs (24 atoms, 105 k-points, 585-point k-mesh for the density of states, spin-polarised): 2.1 min each on 16 vCPUs (AMD EPYC).", "Of these, the runs added for the analysis of the shells (methods run: r²SCAN) used 33 vCPU-minutes.", "Of these, the runs added for the analysis of the Fermi level (methods run: r²SCAN) used 33 vCPU-minutes.", "A calculation may also rest on runs that weren't added for it."]}}